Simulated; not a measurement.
{"formula": "Ti5AuIn2", "space_group": "I4/mmm", "property": "magnetic ground state among collinear orders", "method": {"name": "r²SCAN", "program": "dft", "known_error": "On metals with no moment on V to Ni or in an f shell in our tests, it told rightly whether a magnet has a net moment or is an antiferromagnet in 4 of 7, gave moments to 7 of 18 that have no magnetic order, and made weak magnets' moments several times too large. Its competing phases and elements may have used any of our builds. Put on one zero, their energies agreed within 0.13 meV per atom in nine of ten, but about one magnetic run in fifty ended in another state."}, "notes": ["The moments are spins alone, and a site's is that within a sphere whose radius is about 0.4 of its atom's shortest bond.", "A label such as Ti1 counts that element's sites, in the structure's order.", "The values with spin–orbit coupling rest on a further run, with no atom moved and the spins started along c. All the others leave it out.", "r²SCAN can give a metal moments that are too large, or that the real one lacks, and can choose the wrong order."], "caution": "Some of these results are doubtful; see the notes after them.", "structure": {"cell": {"a": 4.11, "c": 17.17}, "sites": [["Ti", "2a", 0, 0, 0], ["Ti", "8g", 0, 0.5, 0.1191], ["Au", "2b", 0, 0, 0.5], ["In", "4e", 0, 0, 0.2506]], "relaxed_in": "r²SCAN", "starting_structure": "a calculated one from the Alexandria database"}, "values": {"magnetic_order": "antiferromagnetic", "kind_of_order_is_decided_in_this_method": true, "net_moment_μB_per_formula_unit": 0.0, "site_moments_μB": {"Ti1": [0.94, -0.94], "Ti2": [0.69, -0.69]}, "with_spin_orbit": {"sizes_of_spin_moments_μB": {"Ti": {"from": 0.7, "to": 0.94}}}, "without_it_on_the_same_k_points": {"sizes_of_spin_moments_μB": {"Ti": {"from": 0.7, "to": 0.94}}}, "list_of_orders": [{"order": "the ground state's order (spins opposed in none of the Ti2–Ti2 pairs at 2.89 Å, all of the Ti1–Ti2 pairs at 2.91 Å and all of the Ti2–Ti2 pairs at 4.51 Å)", "energy_meV_per_magnetic_atom": -16.7}, {"order": "spins opposed in none of the Ti2–Ti2 pairs at 2.89 Å, half of the Ti1–Ti2 pairs at 2.91 Å and all of the Ti2–Ti2 pairs at 4.51 Å", "energy_meV_per_magnetic_atom": -12.7}, {"order": "spins opposed in none of the Ti2–Ti2 pairs at 2.89 Å, all of the Ti1–Ti2 pairs at 2.91 Å and none of the Ti2–Ti2 pairs at 4.51 Å", "energy_meV_per_magnetic_atom": -10.4}, {"order": "parallel spins", "energy_meV_per_magnetic_atom": 0}]}, "ground_state": {"method": "r²SCAN", "program": "dft", "energy_above_hull_meV_per_atom": 72}, "notes_on_the_results": {"notes": ["By their coarse meshes of k-points, the list's energies can be several meV off.", "Spins are opposed in all of the Ti1–Ti2 pairs at 2.90 Å and in none of the Ti2–Ti2 pairs at 2.91 Å. The spins form alternating (001) layers, 2.0 to 4.5 Å apart.", "This is the lowest state found from 15 collinear starts. The list's distances and energies, per Ti, are from rougher runs with fewer k-points, on the structure relaxed from parallel spins. With the two compared states relaxed and with the full k-points, this state lies 19.3 meV per Ti below parallel spins. The list leaves out further states, from −4.4 up."]}}